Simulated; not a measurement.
{"subject": "Diffusion of one Co adatom on Ru(0001) with Mn in a quarter of its top layer", "series": ["Adatoms on Ru(0001) with Mn in a quarter of its top layer, in which the adatom changes", "Co adatoms on Ru(0001), with a solute in a quarter of its top layer, in which the solute changes"], "substrate": "The cell has Mn₄Ru₆₀ and one adatom, in 10.76 × 10.76 Å at 60°, and is 21.9 Å high. It was cut from the hcp crystal (a = 2.691 Å in PBEsol, and r²SCAN+rVV10's c/a of 1.577), with close-packed rows along x, and its lowest 32 atoms are held. The added element's arrangement is a chosen model, p(2×2), and wasn't compared with others, such as mixed, clustered or misfitted ones. In PBEsol the slab's moments of over 0.3 μB are all parallel. The clean slab was relaxed in each semilocal method, also from one random shake, which found nothing lower by over 0.02 eV. No other reconstruction was tried, whatever the real face does.", "method": {"PBEsol": "Plane-wave PAW in the DFT code, with a cutoff of 420 eV (the middle of a smooth one), 3 × 3 k-points centred on Γ, Gaussian smearing of 0.15 eV extrapolated to zero, and a dipole correction. Spin is collinear, with a free moment. Each site and saddle is converged to 0.03 eV/Å on DFT's own forces, and each saddle's DFT curvature along its path is negative or nearly zero, unless a doubt says otherwise. Forces had an SCF tolerance of 1e-6 eV an atom, which is looser than the default. Each energy had the default, and the program's search for lower electronic states. In a magnetic slab that search keeps the order of the slab's moments.", "r²SCAN+rVV10": "Converged in the same way at its own lattice constant (+0.2%), with a cutoff of 510 eV. Its points began at PBEsol's, and it had no search of its own for other sites or paths.", "RPBE": "Converged in the same way at its own lattice constant (+1.6%), with a cutoff of 420 eV. Its points began at PBEsol's, and it had no search of its own for other sites or paths.", "search": "The learned potential PET-OMat-S v1.0.0, corrected to this case's 20 PBEsol points, proposed the structures. From 9 unlike places it found 4 sites and traced 3 paths between sites, and 5 exchanges with one surface atom, of which DFT followed the lowest if it came within about 0.6 eV of the hops. Every energy here is DFT's, but which sites a saddle joins, and the stability of each point in other directions, rest on that corrected potential. An exchange that DFT didn't follow can still end far below the adatom's lowest site.", "left_out": "The energies have no zero-point or thermal part, and no spin–orbit coupling. The cell is neutral, and the surface has no defects but those named."}, "known_errors": ["No measurement on a strained, capped, alloyed or partly covered metal was compared. Against 87 measured barriers on flat faces, mostly of metals, r²SCAN+rVV10's median error is 26% (0.08 eV), more often too high than too low, which misses our mark of 20%. Between cases that share an adatom or a substrate and differ by over 0.1 eV, it has the right order in 169 of 186 pairs, with a mean error of 47% of the mean difference. The measurements have errors too, and those of different laboratories sometimes differ severalfold. On the 67 that all three have, the median errors are 25% in r²SCAN+rVV10, 26% in PBEsol and 19% in RPBE.", "Against 26 measured adsorption energies of metal atoms, nearly all on metals, r²SCAN+rVV10's median error is 26% (0.53 eV; always guessing the measured median gives 15%), and it binds too strongly in 21. That misses our mark of 10%.", "A harder search from other starts, begun on another potential, was made for 24 random cases of this sort. It changed none of 31 barriers by over 0.03 eV, and 2 more had a value in only one of the searches. Rearranged structures are only met by chance, and it met one over 0.1 eV below the usual search's lowest in 1 of those cases. In one its lowest site was 1.6 eV (20%) higher.", "In 15 random cases on flat metals, two more layers with a finer k-mesh and more vacuum changed barriers by a mean of 0.01 eV (2% of their mean size) and at most 0.03 eV, and adsorption energies by a mean of 0.04 eV (1% or less of their mean size) and at most 0.14 eV. In 1 case the larger cell gave no barrier. In one more the two cells' lowest sites were unlike structures, 2.8 eV apart.", "In 11 random cases on flat metals, a wider cell changed barriers by a mean of 0.01 eV (3% of their mean size) and at most 0.07 eV, and adsorption energies by a mean of 0.04 eV (1% of their mean size) and at most 0.11 eV. In one more the two cells' lowest sites were unlike structures, 1.1 eV apart."], "meanings": "An adsorption energy is from the clean slab and the free atom, and is negative where the atom binds. A barrier for hopping is the highest saddle on the lowest route that was found from the adatom's lowest site to a copy of it, less that site's energy. A structure counts as rearranged, and not as a site, if an atom of the slab has left its place, or if the adatom lies over 2 Å below where it would touch the slab from above (by covalent radii).", "doubts": ["Some of these results are doubtful; see the notes after them."], "energies_eV": {"barrier for hopping, in the easiest direction": {"PBEsol": 0.37, "r²SCAN+rVV10": 0.534, "RPBE": 0.45}, "adsorption energy": {"PBEsol": -4.881, "r²SCAN+rVV10": -4.119, "RPBE": -3.646}}, "agreement_between_methods": ["The barrier for hopping spans 0.164 eV among these 3 methods, or 36% of their mean size.", "The adsorption energy spans 1.235 eV among these 3 methods, or 29% of their mean size.", "They agree on the sign of each energy that more than one of them gives."], "rates_per_second": {"about": "At 25, 100, 250 and 400 °C, for crossing one copy of that saddle from the site that its barrier counts from, by transition-state theory with no tunnelling or recrossing. Every method takes PBEsol's prefactors, which treat the adatom alone, on a held slab, as a quantum harmonic oscillator. The prefactors haven't been checked against measurements, and an error of 0.1 eV in a barrier changes a rate 49-fold at 25 °C and 5.6-fold at 400 °C.", "hopping, in the easiest direction": {"prefactor": "4.4e12, 4.4e12, 4.3e12, 4.3e12 (from vibrations of 3.9, 3.9 and 6.7 THz at the site, and 3.6 and 6.5 THz across the saddle)", "PBEsol": "2.4e6, 4.4e7, 1.2e9, 7.3e9", "r²SCAN+rVV10": "4.1e3, 2.7e5, 3.1e7, 4.3e8", "RPBE": "1.1e5, 3.6e6, 2.0e8, 1.8e9", "fastest_over_slowest": "5.9e2, 1.6e2, 38, 17"}}, "routes_in_PBEsol": {"barrier for hopping, in the easiest direction": "Routes of this height span the whole plane. On the corrected potential one of them has 4 moves, of 1.6, 1.4, 1.4 and 1.6 Å, and advances by (5.4, 0.0) Å."}, "sites_and_saddles_in_PBEsol": {"lowest site": {"place": "an hcp hollow (above an atom of the second layer)", "nearest_neighbours_A": "2 Ru at 2.33, 1 Ru at 2.34", "height_over_the_clean_slab's_outermost_atom_A": 1.66, "most_displaced_atom_of_the_slab": "Ru, by 0.09 Å", "adatom's_Bader_charge_e": 0.09, "adatom's_Hirshfeld_moment_muB_along_the_top_layer's": 1.71, "change_in_the_work_function_eV": -0.3, "atoms_around_the_adatom_A": "Co 0.00 0.00 0.00; Ru 0.00 1.64 -1.66; Ru 1.42 -0.82 -1.66; Ru -1.42 -0.82 -1.66; Mn 2.69 1.56 -1.64; Mn 0.00 -3.11 -1.64; Mn -2.70 1.56 -1.64; Ru 0.00 0.00 -3.74"}, "saddle of the hop": {"energy_over_the_lowest_site_eV": 0.37, "place": "0.4 Å from a bridge", "nearest_neighbours_A": "1 Mn at 2.21, 1 Ru at 2.31, 1 Ru at 2.57", "height_over_the_clean_slab's_outermost_atom_A": 1.65, "most_displaced_atom_of_the_slab": "Mn, by 0.14 Å", "adatom's_Bader_charge_e": 0.05, "adatom's_Hirshfeld_moment_muB_along_the_top_layer's": 1.91, "change_in_the_work_function_eV": -0.28, "adatom's_rough_share_of_the_motion_along_the_path": 0.93, "atoms_around_the_adatom_A": "Co 0.00 0.00 0.00; Mn 1.32 0.34 -1.74; Ru -1.55 0.33 -1.68; Ru -0.11 -1.97 -1.64; Ru -0.12 2.61 -1.66; Ru 2.54 -1.99 -1.68; Ru -2.84 -2.00 -1.69; Ru -0.13 1.10 -3.74; Ru 2.55 2.65 -1.69; Ru 1.20 -1.21 -3.74"}, "other site 1": {"energy_over_the_lowest_site_eV": 0.171, "place": "an hcp hollow (above an atom of the second layer)", "nearest_neighbours_A": "1 Mn at 2.25, 2 Ru at 2.35", "height_over_the_clean_slab's_outermost_atom_A": 1.61, "most_displaced_atom_of_the_slab": "Mn, by 0.12 Å", "adatom's_Bader_charge_e": 0.04, "adatom's_Hirshfeld_moment_muB_along_the_top_layer's": 1.81, "change_in_the_work_function_eV": -0.26, "atoms_around_the_adatom_A": "Co 0.00 0.00 0.00; Mn 1.29 -0.75 -1.68; Ru -1.53 -0.73 -1.63; Ru -0.13 1.69 -1.63; Ru -0.12 -3.00 -1.63; Ru 2.54 1.61 -1.64; Ru -2.84 1.64 -1.64; Ru -0.13 0.08 -3.70"}, "other site 2": {"energy_over_the_lowest_site_eV": 0.351, "place": "an fcc hollow (above no atom of the second layer)", "nearest_neighbours_A": "1 Mn at 2.31, 2 Ru at 2.35", "height_over_the_clean_slab's_outermost_atom_A": 1.68, "most_displaced_atom_of_the_slab": "Mn, by 0.09 Å", "adatom's_Bader_charge_e": 0.05, "adatom's_Hirshfeld_moment_muB_along_the_top_layer's": 1.9, "change_in_the_work_function_eV": -0.29, "atoms_around_the_adatom_A": "Co 0.00 0.00 0.00; Mn -1.33 0.77 -1.72; Ru 0.05 -1.63 -1.69; Ru 1.44 0.77 -1.69; Ru -2.61 -1.58 -1.70; Ru 0.06 3.05 -1.70; Ru 2.76 -1.60 -1.71; Ru -1.27 -0.81 -3.77; Ru 0.07 1.50 -3.77; Ru 1.42 -0.82 -3.78"}}, "clean_surface": {"work_function_eV": {"PBEsol": 5.01, "r²SCAN+rVV10": 4.92, "RPBE": 4.65}, "top_layer's_d_band_centre_from_the_Fermi_level_eV": {"PBEsol": {"Mn": -0.55, "Ru": -1.44}}, "largest_Hirshfeld_moment_of_an_atom_muB": {"PBEsol": 2.95, "r²SCAN+rVV10": 3.89, "RPBE": 3.46}}, "free_atom": {"moment_muB": {"PBEsol": 3.0, "r²SCAN+rVV10": 3.0, "RPBE": 3.0}}, "notes_on_the_results": {"doubts": ["For the saddle of the hop, the program warned in r²SCAN+rVV10 that it couldn't confirm the electronic state as the lowest."]}, "run_times": ["r²SCAN+rVV10 relaxation of a bulk metal in the DFT code (2 atoms): 12 s on 8 vCPUs (AMD EPYC).", "r²SCAN+rVV10 relaxation of a clean slab (64 atoms): 424 s on 16 vCPUs (AMD EPYC).", "PBEsol relaxation of a bulk metal in the DFT code (2 atoms): 8 s on 8 vCPUs (AMD EPYC).", "PBEsol relaxation of a clean slab, 2 runs (64 atoms): 41 to 167 s each on 16 vCPUs (AMD EPYC).", "search for sites and paths on the learned potential PET-OMat-S v1.0.0 (65 atoms): 195 s on 8 vCPUs (AMD EPYC).", "PBEsol single points that steer the search in the DFT code, 4 runs (65 atoms): 233 to 404 s each on 16 vCPUs (AMD EPYC, Intel Xeon, Intel Xeon 6975P-C).", "search for sites and paths on the learned potential PET-OMat-S v1.0.0, corrected to the DFT points so far, 4 runs (65 atoms): 92 to 275 s each on 8 vCPUs (AMD EPYC, Intel Xeon).", "PBEsol points that settle a minimum, and its search for lower states, in the DFT code, 3 runs (65 atoms): 310 to 404 s each on 16 vCPUs (AMD EPYC, Intel Xeon 6975P-C).", "PBEsol points that settle a saddle, and its search for lower states, in the DFT code, 2 runs (65 atoms): 510 to 942 s each on 16 vCPUs (AMD EPYC, Intel Xeon).", "PBEsol single point of a clean slab, with the search for lower states, in the DFT code (64 atoms): 182 s on 16 vCPUs (AMD EPYC).", "PBEsol states of a free atom in the DFT code (1 atoms): 26 s on 8 vCPUs (AMD EPYC).", "PBEsol single points for the adatom's vibrations in the DFT code, 2 runs (65 atoms): 374 to 423 s each on 16 vCPUs (AMD EPYC).", "r²SCAN+rVV10 single point of a clean slab, with the search for lower states, in the DFT code (64 atoms): 345 s on 16 vCPUs (AMD EPYC).", "r²SCAN+rVV10 states of a free atom in the DFT code (1 atoms): 152 s on 8 vCPUs (AMD EPYC).", "r²SCAN+rVV10 points that settle a minimum, and its search for lower states, in the DFT code, 2 runs (65 atoms): 556 to 2,441 s each on 16 vCPUs (AMD EPYC, Intel Xeon).", "r²SCAN+rVV10 points that settle a saddle, and its search for lower states, in the DFT code, 2 runs (65 atoms): 1,001 to 2,132 s each on 16 vCPUs (AMD EPYC).", "RPBE relaxation of a bulk metal in the DFT code (2 atoms): 8 s on 8 vCPUs (AMD EPYC).", "RPBE relaxation of a clean slab, 2 runs (64 atoms): 40 to 237 s each on 16 vCPUs (AMD EPYC).", "RPBE single point of a clean slab, with the search for lower states, in the DFT code (64 atoms): 200 s on 16 vCPUs (AMD EPYC).", "RPBE states of a free atom in the DFT code (1 atoms): 30 s on 8 vCPUs (AMD EPYC).", "RPBE points that settle a minimum, and its search for lower states, in the DFT code, 2 runs (65 atoms): 266 to 432 s each on 16 vCPUs (AMD EPYC).", "RPBE points that settle a saddle, and its search for lower states, in the DFT code, 2 runs (65 atoms): 479 to 923 s each on 16 vCPUs (AMD EPYC)."]}